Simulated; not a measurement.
{"formula": "C8H4O6U", "space_group": "C2/c", "property": "refractive index and optical absorption", "method": {"name": "r²SCAN+rVV10 by independent particles, moved to HSE06's gap, without excitons, local fields, phonons or spin–orbit coupling", "program": "dft", "known_error": "In our tests on 54 crystals with direct gaps over 1.2 eV, it missed the refractive index measured below the gap by 3% on average, while Abbe numbers were about a quarter too high, and absorption near the edge was often only half the measured."}, "notes": ["The onsets share the error of HSE06's gap.", "Coordinates of k are in the reciprocal axes of the conventional cell.", "The remaining notes are on the crystal's structure and ground state.", "The gap in r²SCAN+rVV10 is typically 20 to 30% too narrow, by our tests.", "With spin–orbit coupling a gap in r²SCAN+rVV10 is usually too narrow, so it needn't be nearer the real one than the gap without."], "caution": "Some of these results are doubtful; see the notes after them.", "values": {"refractive_index_at_long_wavelengths": 1.85, "electronic_permittivity": 3.41, "refractive_index_at_589_nm": 1.9, "refractive_index_at_589_nm_by_polarisation": {"at 20° from a": 1.65, "along b": 2.0, "at 17° from c": 2.02}, "birefringence_at_long_wavelengths": 0.315, "birefringence_at_589_nm": 0.364, "abbe_number": 20, "onset_of_direct_absorption_at_1_per_μm_eV": 3.7, "onset_above_band_gap_eV": 0.26, "onset_of_direct_absorption_at_10_per_μm_eV": 3.97, "direct_absorption_at_589_nm_per_μm": 0, "efficiency_of_an_ideal_solar_cell_0.5_μm_thick_by_direct_absorption_percent": 0.8}, "structure": {"cell": {"a": 6.108, "b": 8.457, "c": 16.765, "beta": 93.44}, "sites": [["U", "4a", 0, 0, 0], ["H", "4e", 0, 0.2017, 0.25], ["H", "4e", 0, 0.7881, 0.25], ["H", "8f", 0.0951, 0.3587, 0.6292], ["C", "4e", 0, 0.3296, 0.25], ["C", "4e", 0, 0.6598, 0.25], ["C", "8f", 0.0524, 0.4127, 0.182], ["C", "8f", 0.0541, 0.4221, 0.6823], ["C", "8f", 0.1047, 0.3277, 0.1084], ["O", "8f", 0.0651, 0.1814, 0.1031], ["O", "8f", 0.153, 0.1386, 0.5601], ["O", "8f", 0.1881, 0.4056, 0.0531]], "relaxed_in": "r²SCAN+rVV10", "starting_structure": "a measured one from the Crystallography Open Database"}, "ground_state": {"method": "r²SCAN+rVV10", "program": "dft", "energy_above_hull_meV_per_atom": 166, "magnetic_order": "none"}, "notes_on_the_results": {"notes": ["Every transition is moved up by 1.25 eV, which makes the least direct gap 3.45 eV, as in HSE06. That is also its band gap.", "The transition across r²SCAN+rVV10's least direct gap, at the zone-boundary point k = (0, 1, 0), is forbidden or nearly so: its Kane energy 2|p|²/m is under 0.01 eV. The first transition at that point whose mean Kane energy is 1 eV or more lies 1.49 eV higher.", "Some polarisation reaches 1 per μm at 3.51 eV, and at 3.92 eV all of them do, a spread of 0.41 eV. The first polarisation lies at 31° from c and the last at 18° from a, 74° apart.", "Up to 10 eV, the mean ε₂, smoothed by 0.1 eV, has peaks of 1.2 at 4.1 eV, 5.4 at 5.6 eV, 1.9 at 7.3 eV and 2.2 at 8.6 eV.", "Local fields, which are strong in a molecule or a molecular ion, would lower the index most along its bonds, and can halve the birefringence, though they hardly changed a carbonate's. With an empty 5f shell, the real absorption can begin far under HSE06's gap. UO₃'s begins about 1 eV under it (Wei et al., Chem. Sci. 16, 6744, 2025), and uranyl salts absorb from 2.5 eV (Skrodzki et al., Sci. Rep. 8, 11629, 2018), though our HSE06 gives UO₂F₂ a gap of 5.0 eV. If p, d or f levels of uranium form a band edge, spin–orbit coupling mixes them, which can brighten a weak or forbidden transition, though not one that parity forbids, and can shrink the spread between polarisations. r²SCAN+rVV10 misplaces the f levels of uranium, so the transitions from or to them are unreliable.", "Spin–orbit coupling, which is left out, narrows the least direct gap by 0.12 eV, and may move the onsets by as much.", "A uranyl group also absorbs light from about 2.5 eV (Skrodzki et al., 2018, Sci. Rep. 8, 11629), by an excitation within the group, which a band gap leaves out."]}, "run_times": {"this_property": ["HSE06 single point with band energies (38 atoms, 30 k-points, bands at 4 k-points): 32 min on 16 vCPUs (AMD EPYC).", "r²SCAN+rVV10 single point with independent-particle optics (38 atoms, 48 k-points, 24-point k-mesh for the optics, 210 bands, k·p interpolation between the k-points): 27 s on 16 vCPUs (AMD EPYC).", "r²SCAN+rVV10 single point with independent-particle optics (38 atoms, 48 k-points, 1 k-point for the optics, 75 empty bands): 25 s on 16 vCPUs (AMD EPYC).", "Together these used 8.9 vCPU-hours."]}}